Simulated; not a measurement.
{"formula": "RbC8", "space_group": "Fddd", "property": "Seebeck coefficient against doping and temperature", "of": {"carriers": "electrons"}, "method": {"name": "Boltzmann equation at a constant relaxation time, on HSE06's bands with spin–orbit coupling, as our own script fitted them to its levels and r²SCAN's", "program": "Our DFT code and BoltzTraP2 26.3.1", "known_error": "In our tests on five undoped semimetals at 300 K, it had the wrong sign in two, and missed the measured coefficients by 8 to 79 μV/K, while it gave another, Fe₂VAl, a false gap of about 1 eV. In later tests with our DFT code on ScAs and WSi₂, whose bands overlap by over 1 eV, it had the right signs, and missed their small coefficients by up to 7 μV/K. Our only test on a doped crystal whose bands overlap by over 0.1 eV in r²SCAN was Cu₃SbSe₄, which is really a semiconductor, and there it missed measured coefficients by up to 370 μV/K. Our checks add no k-points between the lines that a note describes, so a value can occasionally be off by several times what they show, above all where many bands cross near an edge, as in a supercell."}, "notes": ["Each mass is that of one parabolic band with as many electrons and the same conductivity or Seebeck coefficient. Those are of the electrons alone, and count the undoped crystal's own among them.", "The values without an axis are for grains of all orientations side by side.", "While one sign of carrier conducts, the coefficient depends on how the relaxation time changes with energy, and not on its length. The second set of values has scattering in proportion to the density of states, which in doped crystals missed measurements by more, nearly always falling short, and sometimes had the wrong sign. Among undoped semimetals it had the measured sign in CoSi, NbP, NbAs, TaAs and ScAs, but on r²SCAN's bands not in Fe₂VAl.", "Doping only moves the Fermi level in the static crystal's bands, which is crude at 10²¹ per cm³. Phonon drag and polarons are left out, and whether the crystal can be so doped or so heated isn't calculated."], "caution": "Some of these results are doubtful; see the notes after them.", "values": {"net_doping_per_cm3": [1e+18, 1e+19, 1e+20, 1e+21], "seebeck_coefficient_microvolt_per_K": {"300 K": [-5, -5, -5, -5], "600 K": [-10, -10, -10, -9], "900 K": [-16, -16, -16, -14]}, "seebeck_coefficient_with_scattering_by_density_of_states_microvolt_per_K": {"300 K": [6, 6, 7, 1], "600 K": [2, 3, 3, 3], "900 K": [-1, -1, -1, 2]}, "seebeck_coefficient_by_axis_microvolt_per_K": {"a": {"300 K": [-5, -5, -6, -6], "600 K": [-11, -11, -11, -10], "900 K": [-17, -17, -17, -16]}, "b": {"300 K": [-5, -5, -5, -5], "600 K": [-10, -10, -10, -9], "900 K": [-15, -15, -15, -13]}, "c": {"300 K": [-2, -2, -2, -1], "600 K": [-5, -5, -4, 2], "900 K": [-7, -7, -6, 2]}}, "conductivity_over_relaxation_time_1e18_per_ohm_m_s": {"300 K": [350, 360, 360, 370], "600 K": [350, 350, 360, 370], "900 K": [350, 350, 350, 370]}, "conductivity_over_relaxation_time_by_axis_1e18_per_ohm_m_s": {"a": {"300 K": [510, 510, 510, 540], "600 K": [510, 510, 510, 540], "900 K": [510, 510, 510, 540]}, "b": {"300 K": [520, 530, 530, 550], "600 K": [520, 520, 530, 550], "900 K": [520, 520, 520, 550]}, "c": {"300 K": [29, 29, 29, 29], "600 K": [28, 28, 28, 28], "900 K": [27, 27, 27, 27]}}, "undoped_seebeck_coefficient_microvolt_per_K": {"300 K": -5, "600 K": -10, "900 K": -16}, "undoped_seebeck_coefficient_with_scattering_by_density_of_states_microvolt_per_K": {"300 K": 6, "600 K": 2, "900 K": -1}, "undoped_seebeck_coefficient_by_axis_microvolt_per_K": {"a": {"300 K": -5, "600 K": -11, "900 K": -17}, "b": {"300 K": -5, "600 K": -10, "900 K": -15}, "c": {"300 K": -2, "600 K": -5, "900 K": -7}}, "undoped_conductivity_over_relaxation_time_1e18_per_ohm_m_s": {"300 K": 350, "600 K": 350, "900 K": 350}, "undoped_conductivity_over_relaxation_time_by_axis_1e18_per_ohm_m_s": {"a": {"300 K": 510, "600 K": 510, "900 K": 510}, "b": {"300 K": 520, "600 K": 520, "900 K": 520}, "c": {"300 K": 29, "600 K": 28, "900 K": 27}}, "undoped_carriers_of_each_sign_per_cm3": {"300 K": 3.1e+21, "600 K": 3.2e+21, "900 K": 3.2e+21}, "fermi_level_above_the_conduction_band_bottom_eV": {"300 K": [1.74, 1.74, 1.75, 1.82], "600 K": [1.74, 1.74, 1.74, 1.81], "900 K": [1.73, 1.73, 1.74, 1.81]}, "conductivity_mass_in_electron_masses": {"300 K": [0.52, 0.52, 0.52, 0.56], "600 K": [0.53, 0.53, 0.53, 0.56], "900 K": [0.54, 0.54, 0.54, 0.57]}, "seebeck_mass_in_electron_masses": {"300 K": [null, null, 0.82, null], "600 K": [0.76, 0.77, 0.77, 0.83], "900 K": [0.74, 0.74, 0.75, 0.8]}, "highest_power_factor_over_relaxation_time_1e10_W_per_m_K2_s": {"300 K": null, "600 K": 3.8, "900 K": 8.8}, "doping_at_that_power_factor_per_cm3": {"300 K": null, "600 K": 1e+17, "900 K": 1e+17}, "seebeck_coefficient_at_that_power_factor_microvolt_per_K": {"300 K": null, "600 K": -10, "900 K": -16}, "overlap_of_these_bands_eV": 3.24}, "structure": {"origin_choice": 2, "cell": {"a": 4.949, "b": 8.572, "c": 22.651}, "sites": [["Rb", "8a", 0.125, 0.125, 0.125], ["C", "32h", 0.1249, 0.2917, 0.5012], ["C", "32h", 0.125, 0.2916, 1]], "relaxed_in": "r²SCAN", "starting_structure": "a calculated one from the Materials Project"}, "ground_state": {"method": "r²SCAN", "program": "our DFT code", "energy_above_hull_meV_per_atom": 0, "magnetic_order": "none"}, "notes_on_the_results": {"notes": ["The bands are r²SCAN's, corrected by a fit to HSE06's own levels at 59 k-points. Near the edges the fit misses a point that is left out of it by about 9 meV, on average.", "The bands have an overlap of 3.24 eV, against an overlap of 2.93 eV in r²SCAN with spin–orbit coupling. A narrow gap or an overlap can change much with the method, and these results with it. HSE06 was made self-consistent on a thin k-mesh, which can widen a narrow gap by about 0.05 eV.", "Within 0.3 eV of their bottom, the conduction bands have minima at a point near k = (0.33, 1, 0) (2 valleys). Here k is in the reciprocal axes of the conventional cell. Valleys with a barrier of under 15 meV between them count as one. Where two bands cross, the interpolation can make the crossing look like a valley.", "The sums count the calculated bands' states within 1.2 eV of the band edges, with BoltzTraP2's limit on the Fermi function's argument (fd._FD_XMAX) set to 60. For the second set, our script finds the mean squared velocity at each energy in bins of 0.005 meV, on up to eight randomly shifted k-meshes.", "BoltzTraP2 interpolated the bands from 1,220 k-points that symmetry leaves distinct, and misses further points in and around the overlap by about 9 meV. The crystal's lattice planes lie up to 11.3 Å apart, so each k-point near a band edge was put on a line of 12 across the zone, at right angles to those planes. As a check, the sums were repeated with lines of half as many, and with a Fourier series that is smoother from one line to the next, and on a coarser mesh of the interpolated bands, each time with other random shifts. That changes the given tables of Seebeck coefficients and conductivities by 4% or less, with a coefficient's size taken as at least 86 μV/K and at most 500. Any that it changes by over 5%, or doesn't give, is null, as is an axis's coefficient wherever its conductivity is. So is any mass or power factor that rests on one, or itself changes by over 10%, or whose best doping isn't settled.", "If the real crystal has a gap, even HSE06 may leave it too narrow or closed, since the structure was relaxed without one, which can move the bonds that set it.", "The undoped crystal's own electrons and holes change the coefficient by 10 μV/K or more up to 10²⁰ per cm³ at 300 K, up to 10²⁰ at 600 K and up to 10²⁰ at 900 K, and the second set's often at heavier doping and lower temperature too. Those values hang on the overlap, and on giving electrons and holes the same relaxation time.", "The undoped values hang on the overlap, and the coefficient above all on the assumption that electrons and holes have the same relaxation time. At 300 and 600 K the two sets disagree even in its sign, so the bands alone don't settle it.", "The highest power factor is sought among the dopings of 10¹⁷ to 10²¹ per cm³ that give the coefficient the carriers' own sign, and leave the Fermi level within 0.5 eV of the overlap. At 600 and 900 K it is still rising at one of those limits. At 600 and 900 K its coefficient is under 100 μV/K in size, so the carriers' own conduction of heat would leave a poor thermoelectric.", "The remaining notes are on the crystal's structure and ground state.", "An estimate puts this formula's other structure higher. It rests on a stored DFT result in VASP's r²SCAN, shifted by a fit to the scale of our DFT code's r²SCAN. Only the shift depends on a structure that a learned potential relaxed."]}, "run_times": {"this_property": ["Our DFT code, r²SCAN+SOC single point with band energies, 10 runs (18 atoms, 225 k-points): from 18 s (bands at 10 k-points) to 54 s (bands at 135 k-points) on 16 vCPUs (AMD EPYC), summing to 6.1 min.", "Gaussian-process model of a hybrid's correction to the bands, 4 runs: 1 to 2 s each on 4 vCPUs (Intel Xeon), summing to 5 s.", "Our DFT code, HSE06+SOC single point with band energies, 3 runs (18 atoms, 24 k-points, light settings): from 63 s (bands at 15 k-points) to 89 s (bands at 19 k-points) on 16 vCPUs (AMD EPYC), summing to 4.0 min.", "Our DFT code, r²SCAN+SOC single point with band energies, 3 runs (18 atoms, 225 k-points): from 50 s (bands at 137 k-points) to 3.7 min (bands at 138 k-points) on 16 vCPUs (Intel Xeon), summing to 5.6 min.", "BoltzTraP2, band interpolation and Boltzmann transport, 4 runs (18 atoms, 10 bands): from 47 s to 1.9 min (both of those: 1,220 irreducible k-points) on 4 vCPUs, summing to 5.4 min.", "BoltzTraP2, band interpolation and search for valleys (18 atoms, 10 bands, 813 irreducible k-points): 40 s on 4 vCPUs (AMD EPYC).", "Together these used 4.6 vCPU-hours."]}}